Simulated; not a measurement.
{"formula": "NiPtSi2", "space_group": "P2_1/m", "property": "relaxed structure and formation energy", "method": {"name": "r²SCAN", "program": "dft", "known_error": "On alloys and other crystals with few anions or none in our tests, it missed measured formation enthalpies by 0.05 eV per atom and volumes by 1.5% on average. Its competing phases and elements may have used one too. Put on one zero, their energies agreed within 0.13 meV per atom in nine of ten, but about one magnetic run in fifty ended in another state."}, "notes": ["A learned potential took the relaxation's first steps, and DFT finished it. No distortion of lower symmetry was looked for, except any that an order of spins or orbitals brings, so the crystal may be unstable against one.", "The values with spin–orbit coupling rest on a further run, with no atom moved. All the others leave it out.", "The hull is built from a list of measured and predicted phases of these elements, in the same method. Most of those were relaxed by a learned potential and then loosely by DFT, which in a few left the potential's cell as it was.", "In our tests the cohesive energies of 22 transition metals missed by 0.4 eV per atom on average, and a compound carries its elements' errors in proportion.", "The states at the Fermi level are averaged over about 0.1 eV.", "A label such as Si1 counts that element's sites, in the structure's order.", "The formation energy is relative to ferromagnetic fcc Ni, fcc Pt and diamond Si.", "Our list of phases has no other structure of this formula, so none was compared."], "values": {"formation_energy_eV_per_atom": -0.59, "energy_above_hull_meV_per_atom": 0, "cohesive_energy_eV_per_atom": 5.51, "band_gap_eV": 0.0, "states_at_fermi_level_per_eV_per_atom": 0.34, "unenhanced_sommerfeld_coefficient_mJ_per_K2_per_mol_of_atoms": 0.8, "density_g_per_cm3": 9.51, "volume_Å3_per_atom": 13.53, "magnetic_order": "none", "formation_energy_with_spin_orbit_eV_per_atom": -0.58, "band_gap_with_spin_orbit_eV": 0.0, "states_at_fermi_level_with_spin_orbit_per_eV_per_atom": 0.35, "dimensions_of_bonding": 3, "is_polar": false, "nearest_neighbours_Å": {"Ni–Si": 2.27, "Pt–Si": 2.42}, "neighbours": {"Ni": "6 Si at 2.27 to 2.43 Å, 2 Pt at 2.71 and 2.74 Å and 2 Ni at 2.85 Å", "Pt": "6 Si at 2.42 to 2.60 Å, 2 Ni at 2.71 and 2.74 Å and 2 Pt at 2.92 Å", "Si1": "3 Ni (2 at 2.35 and 1 at 2.43 Å), 3 Pt (1 at 2.44 and 2 at 2.60 Å) and 2 Si at 2.62 Å", "Si2": "3 Ni (1 at 2.27 and 2 at 2.42 Å) and 3 Pt (2 at 2.42 and 1 at 2.47 Å)"}, "lowest_mixture_of_other_formulas": [{"formula": "NiSi", "space_group": "Pnma", "share_of_atoms": 0.5, "formation_energy_eV_per_atom": -0.475, "structure_is_from": "the Materials Project"}, {"formula": "PtSi", "space_group": "Pnma", "share_of_atoms": 0.5, "formation_energy_eV_per_atom": -0.69, "structure_is_from": "the Materials Project"}], "energy_above_that_mixture_meV_per_atom": -7}, "structure": {"cell": {"a": 5.298, "b": 3.489, "c": 5.858, "beta": 90.32}, "sites": [["Ni", "2e", 0.0045, 0.25, 0.3078], ["Pt", "2e", 0.5011, 0.25, 0.1994], ["Si", "2e", 0.1608, 0.25, 0.918], ["Si", "2e", 0.7023, 0.25, 0.5812]], "relaxed_in": "r²SCAN", "before_relaxation": {"source": "an ordered model of a disordered alloy, made by putting other elements into a structure from the Materials Project or the Crystallography Open Database and relaxing it with the learned potential PET-OMat", "space_group": "P2_1/m", "cell": {"a": 5.305, "b": 3.519, "c": 5.906, "beta": 90.49}, "sites": [["Ni", "2e", 0.0063, 0.25, 0.308], ["Pt", "2e", 0.502, 0.25, 0.1983], ["Si", "2e", 0.1595, 0.25, 0.9175], ["Si", "2e", 0.7, 0.25, 0.5806]]}}, "notes_on_the_results": {"notes": ["The relaxed crystal is itself among the listed phases, one built by analogy with a form of NiPtGe₂.", "No lower state came from starting with parallel or opposed spins."]}, "run_times": {"relaxation_and_ground_state": ["The learned potential PET-OMat, first guess at the structure, which DFT may not use (8 atoms): 7 s on 4 vCPUs (Intel Xeon).", "r²SCAN single point, 10 runs (8 atoms): from 7 s (288 k-points, light settings) to 20 s (294 k-points, spin-polarised, light settings) on 4 vCPUs (AMD EPYC), summing to 1.8 min.", "r²SCAN single point, 5 runs: from 10 s (8 atoms, 784 k-points) to 13 s (16 atoms, 150 k-points, spin-polarised, light settings) on 16 vCPUs (AMD EPYC), summing to 53 s.", "r²SCAN relaxation, 2 runs (8 atoms): 9 s (350 k-points, 6 steps) and 13 s (784 k-points, 5 steps) on 16 vCPUs (AMD EPYC).", "r²SCAN single point with band energies (8 atoms, 400 k-points, bands at 547 k-points): 10 s on 16 vCPUs (AMD EPYC).", "r²SCAN single point with density of states (8 atoms, 180 k-points, 1,440-point k-mesh for the density of states): 6 s on 16 vCPUs (AMD EPYC).", "r²SCAN+SOC single point with density of states (8 atoms, 180 k-points, 1,440-point k-mesh for the density of states): 23 s on 16 vCPUs (AMD EPYC).", "Together these used 38 vCPU-minutes."]}}